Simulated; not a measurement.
{"material": "amorphous Ge₀.₈Al₀.₂O₁.₉ on GaN", "family": "amorphous insulators on GaN and silicon carbide", "design": {"channel": "GaN", "host": "Ge", "guest": "Al", "share": 0.2, "nitrogen": 0}, "what": "one cell of amorphous Ge₀.₈Al₀.₂O₁.₉", "formula": "Al8Ge32O76", "method": "Quenched from the melt with the learned potential PET-MAD, which also gave the vibrations, and relaxed with its cell in r²SCAN (our DFT code). The gap with vibrations is from one snapshot, so its difference from the gap at rest is noisy. A gap is at Γ. It passes over one filled level for every 20 anions, and up to as many empty ones that are spread over fewer than ten atoms. The optical permittivity is from r²SCAN in VASP.", "check_against_measurements": {"summary": "Barriers for holes were compared with 18 photoemission values from three groups, mostly of simple oxides on GaN. A change of insulator within one group's values was 0.63 eV off, against 1.03 eV for predicting no change, but among the metal oxides alone it was hardly better than predicting no change. Barriers for electrons failed the same check (1.6 eV off, no better than no change), and oxynitrides, the interface's own dipole and the other properties are unchecked.", "properties": {"barrier for holes": {"bar": "missed, with an error in a change of 0.63 eV, where 0.5 was allowed and predicting no change gives 1.03", "least_change_taken_as_resolved": "0.65 eV"}}, "failed": {"barrier for electrons": "an error in a change of 1.63 eV, against a bar of 0.50 and 1.60 for predicting no change"}}, "known_limit": "Against 12 measured cases on GaN and SiC, ten of this method's conduction edges were within about 0.8 eV, as often high as low. MgO's was about 3 eV too low, and that of an oxide of Al and Ti 1.5 eV too high. So a change in the barrier for electrons between insulators was no better than predicting none.", "caveats": ["By our own rule, a cell is partly crystallised if its cations' strongest Bragg peak is over half a perfect crystal's. Glassy ones have 0.15 to 0.4 of it, and some lie between.", "The hybrid's gaps of these glasses can miss those of real films by about 2 eV either way. Silica's is 9.9 eV against a measured 8.9 (Afanas'ev and Stesmans, 2000), and MgO's barriers on GaN are 2.3 eV for holes and 0.1 for electrons, against a measured 1.2 and 2.8 (Supardan and colleagues, 2019)."], "quench_ps": 15.0, "partly_crystallised": false, "density_g_cm3": 3.595, "optical_permittivity_zz": 2.616, "gap_ev": {"r2scan": 3.281, "hse06": 4.472, "dielectric_dependent_pbe0": 6.617, "dielectric_dependent_pbe0_with_vibrations": 6.191}, "cations": {"Al": {"anions_around": 4.125, "median_bond_angstrom": 1.756}, "Ge": {"anions_around": 4.094, "median_bond_angstrom": 1.754}}, "largest_force_left_ev_angstrom": 0.05, "structure_from_learned_potential": {"lattice_angstrom": [[12.076, 0.0, 0.0], [0.0, 12.076, 0.0], [0.0, 0.0, 12.076]], "sites_fractional": [["O", 0.9674, 0.7281, 0.764], ["Al", 0.4338, 0.9686, 0.8125], ["O", 0.3452, 0.2139, 0.0495], ["O", 0.5709, 0.0465, 0.4079], ["Ge", 0.9092, 0.2066, 0.4945], ["O", 0.3176, 0.5275, 0.1206], ["Ge", 0.5208, 0.6035, 0.3301], ["O", 0.0986, 0.0368, 0.0303], ["Ge", 0.299, 0.7731, 0.6755], ["O", 0.7161, 0.3827, 0.6893], ["O", 0.4007, 0.6882, 0.6221], ["Ge", 0.7471, 0.3788, 0.8371], ["O", 0.0984, 0.4246, 0.0262], ["Ge", 0.6766, 0.1276, 0.3548], ["O", 0.0767, 0.8306, 0.1069], ["O", 0.6591, 0.878, 0.189], ["Ge", 0.9416, 0.624, 0.5299], ["Ge", 0.5728, 0.3655, 0.5941], ["O", 0.8561, 0.9027, 0.0943], ["Ge", 0.3351, 0.2076, 0.1921], ["O", 0.3129, 0.228, 0.7988], ["O", 0.5644, 0.9113, 0.8168], ["O", 0.593, 0.681, 0.8385], ["O", 0.6895, 0.6898, 0.0523], ["O", 0.4013, 0.1017, 0.2582], ["Ge", 0.0699, 0.6306, 0.7354], ["O", 0.4123, 0.5738, 0.4204], ["O", 0.9154, 0.6078, 0.3925], ["Ge", 0.8754, 0.8099, 0.6792], ["O", 0.9228, 0.1655, 0.6319], ["O", 0.6222, 0.2536, 0.3032], ["Ge", 0.1147, 0.2742, 0.328], ["O", 0.2571, 0.739, 0.2281], ["O", 0.4615, 0.345, 0.4666], ["O", 0.8876, 0.4686, 0.1098], ["O", 0.0877, 0.2639, 0.8509], ["O", 0.8407, 0.5515, 0.6077], ["Ge", 0.6364, 0.6013, 0.9498], ["Ge", 0.2172, 0.9675, 0.9916], ["O", 0.2591, 0.4481, 0.9006], ["O", 0.5359, 0.2468, 0.6662], ["Ge", 0.2131, 0.5198, 0.023], ["Ge", 0.1132, 0.7375, 0.2073], ["O", 0.3966, 0.3304, 0.2465], ["Al", 0.9547, 0.2295, 0.9041], ["Al", 0.5582, 0.8096, 0.2583], ["Ge", 0.1282, 0.3957, 0.8646], ["O", 0.7332, 0.7855, 0.6884], ["O", 0.8222, 0.8636, 0.3491], ["O", 0.6733, 0.3938, 0.4908], ["O", 0.5219, 0.496, 0.6322], ["Al", 0.3714, 0.1684, 0.9174], ["O", 0.6476, 0.2814, 0.8747], ["O", 0.9128, 0.6802, 0.9956], ["Ge", 0.6593, 0.8085, 0.8117], ["Al", 0.8947, 0.7405, 0.335], ["O", 0.5251, 0.5357, 0.0162], ["O", 0.195, 0.9539, 0.2837], ["O", 0.8553, 0.6976, 0.2006], ["O", 0.9535, 0.2454, 0.0492], ["Al", 0.004, 0.9554, 0.1081], ["Ge", 0.9308, 0.6058, 0.1193], ["O", 0.2149, 0.8361, 0.583], ["Ge", 0.8548, 0.0788, 0.7278], ["Ge", 0.2607, 0.7432, 0.9047], ["O", 0.8813, 0.3413, 0.8474], ["O", 0.0288, 0.192, 0.4119], ["O", 0.7085, 0.0983, 0.7228], ["O", 0.1741, 0.8565, 0.9098], ["O", 0.9028, 0.9487, 0.6897], ["O", 0.571, 0.4763, 0.2872], ["O", 0.9016, 0.1058, 0.8591], ["O", 0.7788, 0.158, 0.4552], ["Ge", 0.5168, 0.3457, 0.3229], ["Ge", 0.7888, 0.9373, 0.2303], ["O", 0.2068, 0.3588, 0.4041], ["O", 0.3, 0.4645, 0.5857], ["O", 0.077, 0.9756, 0.4743], ["O", 0.0391, 0.7876, 0.3262], ["O", 0.9679, 0.9966, 0.2416], ["Ge", 0.4245, 0.6176, 0.0786], ["O", 0.9108, 0.7656, 0.5451], ["Ge", 0.9875, 0.3639, 0.1156], ["Al", 0.4325, 0.0208, 0.3726], ["O", 0.3549, 0.8291, 0.797], ["Ge", 0.3, 0.8807, 0.2251], ["O", 0.1705, 0.648, 0.9752], ["Ge", 0.7948, 0.4223, 0.5685], ["O", 0.9043, 0.3533, 0.509], ["O", 0.1868, 0.0591, 0.658], ["O", 0.2106, 0.6828, 0.7633], ["O", 0.0543, 0.5024, 0.7998], ["Ge", 0.4093, 0.5581, 0.5652], ["O", 0.0278, 0.3625, 0.253], ["O", 0.5982, 0.7169, 0.3652], ["Ge", 0.2043, 0.9785, 0.5379], ["O", 0.4809, 0.6796, 0.2005], ["O", 0.3181, 0.9235, 0.089], ["O", 0.0709, 0.601, 0.5929], ["O", 0.3276, 0.0045, 0.4683], ["Ge", 0.8061, 0.7768, 0.0258], ["O", 0.433, 0.886, 0.2933], ["O", 0.3209, 0.0284, 0.9047], ["Al", 0.061, 0.9399, 0.3379], ["O", 0.7506, 0.0766, 0.2418], ["O", 0.4072, 0.0354, 0.6873], ["Ge", 0.3089, 0.3451, 0.5033], ["O", 0.2999, 0.22, 0.5646], ["O", 0.5031, 0.1154, 0.8672], ["O", 0.3836, 0.7168, 0.9815], ["Ge", 0.3062, 0.1384, 0.686], ["O", 0.7306, 0.5038, 0.9037], ["O", 0.0701, 0.6025, 0.1718], ["Ge", 0.6028, 0.1777, 0.7815], ["O", 0.1927, 0.206, 0.2278], ["O", 0.7723, 0.8392, 0.8993]]}, "structure_after_r2scan": {"lattice_angstrom": [[11.578, 0.039, 0.013], [0.039, 12.272, 0.067], [0.013, 0.067, 12.212]], "sites_fractional": [["O", 0.9677, 0.7203, 0.7663], ["Al", 0.4333, 0.9727, 0.8076], ["O", 0.3509, 0.2091, 0.0456], ["O", 0.5695, 0.051, 0.4159], ["Ge", 0.9191, 0.2038, 0.5006], ["O", 0.3116, 0.5365, 0.1272], ["Ge", 0.526, 0.6011, 0.3308], ["O", 0.0938, 0.0336, 0.0292], ["Ge", 0.3002, 0.7755, 0.675], ["O", 0.7221, 0.3837, 0.6898], ["O", 0.3995, 0.6901, 0.6134], ["Ge", 0.7468, 0.3821, 0.8372], ["O", 0.087, 0.429, 0.029], ["Ge", 0.6801, 0.1272, 0.3603], ["O", 0.0778, 0.8274, 0.1064], ["O", 0.6579, 0.8767, 0.1905], ["Ge", 0.9493, 0.6278, 0.5345], ["Ge", 0.5762, 0.3683, 0.5931], ["O", 0.8512, 0.8995, 0.0866], ["Ge", 0.3404, 0.2071, 0.1866], ["O", 0.31, 0.2263, 0.7942], ["O", 0.5683, 0.9149, 0.815], ["O", 0.5888, 0.6816, 0.8286], ["O", 0.6806, 0.6984, 0.0407], ["O", 0.4015, 0.1002, 0.2567], ["Ge", 0.0742, 0.6235, 0.7383], ["O", 0.4116, 0.5735, 0.4195], ["O", 0.9136, 0.6077, 0.4012], ["Ge", 0.8816, 0.8103, 0.681], ["O", 0.9369, 0.1599, 0.635], ["O", 0.6329, 0.2554, 0.3101], ["Ge", 0.1154, 0.2775, 0.3242], ["O", 0.2618, 0.7419, 0.2267], ["O", 0.4631, 0.3474, 0.4646], ["O", 0.8727, 0.47, 0.1144], ["O", 0.0948, 0.2614, 0.8684], ["O", 0.8505, 0.5498, 0.613], ["Ge", 0.6322, 0.605, 0.9421], ["Ge", 0.2176, 0.9652, 0.9906], ["O", 0.2629, 0.4476, 0.915], ["O", 0.5368, 0.2492, 0.6608], ["Ge", 0.2051, 0.5243, 0.0288], ["Ge", 0.1128, 0.7339, 0.206], ["O", 0.4041, 0.3277, 0.2388], ["Al", 0.9544, 0.2261, 0.914], ["Al", 0.5595, 0.8061, 0.2636], ["Ge", 0.1299, 0.3935, 0.8747], ["O", 0.7323, 0.7891, 0.6785], ["O", 0.8199, 0.8598, 0.3517], ["O", 0.6819, 0.3971, 0.492], ["O", 0.5221, 0.4961, 0.631], ["Al", 0.3698, 0.1672, 0.913], ["O", 0.6422, 0.2855, 0.8697], ["O", 0.9115, 0.6781, 0.0001], ["Ge", 0.6577, 0.8071, 0.8018], ["Al", 0.8868, 0.7342, 0.3372], ["O", 0.5208, 0.5401, 0.014], ["O", 0.1871, 0.9536, 0.2805], ["O", 0.8457, 0.6902, 0.2074], ["O", 0.943, 0.2456, 0.0569], ["Al", 0.0005, 0.949, 0.1041], ["Ge", 0.9211, 0.6036, 0.123], ["O", 0.2092, 0.8408, 0.5878], ["Ge", 0.8652, 0.0764, 0.7311], ["Ge", 0.26, 0.7438, 0.9032], ["O", 0.8843, 0.34, 0.8559], ["O", 0.0371, 0.1895, 0.4103], ["O", 0.7143, 0.1021, 0.7205], ["O", 0.1715, 0.857, 0.9101], ["O", 0.9132, 0.9456, 0.6991], ["O", 0.5769, 0.476, 0.2873], ["O", 0.9063, 0.1051, 0.8626], ["O", 0.7863, 0.1533, 0.4598], ["Ge", 0.5219, 0.3468, 0.3228], ["Ge", 0.7909, 0.936, 0.2321], ["O", 0.2089, 0.3638, 0.3962], ["O", 0.2941, 0.4656, 0.5827], ["O", 0.0632, 0.9711, 0.4723], ["O", 0.0372, 0.7814, 0.3242], ["O", 0.9563, 0.9851, 0.2368], ["Ge", 0.4229, 0.6236, 0.0827], ["O", 0.9217, 0.7677, 0.5492], ["Ge", 0.9752, 0.3644, 0.1188], ["Al", 0.4298, 0.0218, 0.3728], ["O", 0.3577, 0.8309, 0.7939], ["Ge", 0.2986, 0.8835, 0.2239], ["O", 0.1655, 0.6472, 0.9682], ["Ge", 0.8065, 0.4229, 0.5714], ["O", 0.9188, 0.348, 0.518], ["O", 0.1747, 0.0634, 0.6535], ["O", 0.2164, 0.6823, 0.7651], ["O", 0.0587, 0.4946, 0.7969], ["Ge", 0.4064, 0.5596, 0.5629], ["O", 0.018, 0.3632, 0.2548], ["O", 0.6056, 0.7126, 0.367], ["Ge", 0.1941, 0.9797, 0.5386], ["O", 0.4854, 0.6789, 0.2032], ["O", 0.3218, 0.9272, 0.0898], ["O", 0.0843, 0.6023, 0.5961], ["O", 0.3193, 0.0076, 0.4662], ["Ge", 0.8042, 0.7801, 0.015], ["O", 0.433, 0.8872, 0.2976], ["O", 0.3197, 0.0283, 0.9022], ["Al", 0.0509, 0.9315, 0.3388], ["O", 0.7465, 0.0725, 0.2458], ["O", 0.4032, 0.0373, 0.6831], ["Ge", 0.3062, 0.3485, 0.5022], ["O", 0.2907, 0.225, 0.563], ["O", 0.505, 0.1152, 0.8602], ["O", 0.3838, 0.7245, 0.987], ["Ge", 0.2995, 0.1409, 0.6813], ["O", 0.7299, 0.5072, 0.8985], ["O", 0.0702, 0.6012, 0.1685], ["Ge", 0.6051, 0.1821, 0.7766], ["O", 0.1918, 0.2139, 0.2201], ["O", 0.7802, 0.8333, 0.8843]]}, "run_times": ["r²SCAN and HSE06 on the channel's crystal in our DFT code (4 atoms): 11 s on 16 vCPUs (Intel Xeon).", "melt, quench and vibrations of the glass with PET-MAD, 6 runs (116 atoms): 2,200 to 2,791 s each on 4 vCPUs (AMD EPYC).", "r²SCAN relaxation of the glass in our DFT code, 6 runs (116 atoms): 243 to 450 s each on 16 vCPUs (Intel Xeon).", "levels of the glass in our DFT code, once with HSE06 and twice with dielectric-dependent PBE0, 6 runs (116 atoms): 543 to 1,738 s each on 16 vCPUs (Intel Xeon).", "melt and quench of the insulator on the channel with PET-MAD, 10 runs (293 atoms): 981 to 2,770 s each on 16 vCPUs (AMD EPYC, Intel Xeon).", "r²SCAN relaxation of the stack in our DFT code, 10 runs (383 atoms): 373 to 1,180 s each on 16 vCPUs (Intel Xeon)."]}